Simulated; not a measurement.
{"formula": "ThRu3C", "space_group": "Pm-3m", "property": "relaxed structure and formation energy", "method": {"name": "r²SCAN", "program": "our DFT code", "known_error": "On alloys and other crystals with few anions or none in our tests, it missed measured formation enthalpies by 0.05 eV per atom and volumes by 1.5% on average."}, "notes": ["A learned potential took the relaxation's first steps, and DFT finished it. No distortion of lower symmetry was looked for, except any that an order of spins or orbitals brings, so the crystal may be unstable against one.", "The values with spin–orbit coupling rest on a further run, with no atom moved. All the others leave it out. In our tests on ThN and ThTe, the coupling raised the formation energy by 0.01 eV per atom in our DFT code, but by 0.06 and 0.03 in VASP.", "The hull is built from a list of measured and predicted phases of these elements, in the same method. Most of those were relaxed by a learned potential and then loosely by DFT, which in a few left the potential's cell as it was.", "In our tests the cohesive energies of 22 transition metals missed by 0.4 eV per atom on average, and a compound carries its elements' errors in proportion.", "In our tests the cohesive energies of Th to Cm missed by up to 1 eV per atom.", "The states at the Fermi level are averaged over about 0.1 eV.", "Our list of phases has no other structure of this formula, so none was compared.", "Thorium has no stable isotope, so this crystal is radioactive."], "structure": {"cell": {"a": 4.21}, "sites": [["Th", "1a", 0, 0, 0], ["Ru", "3c", 0, 0.5, 0.5], ["C", "1b", 0.5, 0.5, 0.5]], "relaxed_in": "r²SCAN", "before_relaxation": {"source": "a calculated one from the Materials Project", "space_group": "Pm-3m", "cell": {"a": 4.213}, "sites": [["Th", "1a", 0, 0, 0], ["Ru", "3c", 0, 0.5, 0.5], ["C", "1b", 0.5, 0.5, 0.5]]}}, "values": {"formation_energy_eV_per_atom": -0.301, "energy_above_hull_meV_per_atom": 0, "cohesive_energy_eV_per_atom": 6.79, "band_gap_eV": 0.0, "states_at_fermi_level_per_eV_per_atom": 0.38, "unenhanced_sommerfeld_coefficient_mJ_per_K2_per_mol_of_atoms": 0.89, "density_g_per_cm3": 12.18, "volume_Å3_per_atom": 14.92, "magnetic_order": "none", "formation_energy_with_spin_orbit_eV_per_atom": -0.31, "band_gap_with_spin_orbit_eV": 0.0, "states_at_fermi_level_with_spin_orbit_per_eV_per_atom": 0.38, "dimensions_of_bonding": 3, "is_polar": false, "nearest_neighbours_Å": {"Ru–C": 2.1, "Th–Ru": 2.98}, "neighbours": {"Th": "12 Ru at 2.98 Å [cuboctahedron]", "Ru": "2 C at 2.10 Å (180° apart), 4 Th at 2.98 Å and 8 Ru at 2.98 Å", "C": "6 Ru at 2.10 Å [CRu₆ octahedron]"}, "lowest_mixture_of_other_formulas": [{"formula": "Th2Ru6C5", "space_group": "P4/mbm", "share_of_atoms": 0.52, "formation_energy_eV_per_atom": -0.258, "structure_is_from": "the Materials Project"}, {"formula": "ThRu", "space_group": "Cmcm", "share_of_atoms": 0.24, "formation_energy_eV_per_atom": -0.542, "structure_is_from": "the Materials Project"}, {"formula": "Ru", "share_of_atoms": 0.24}], "energy_above_that_mixture_meV_per_atom": -37}, "notes_on_the_results": {"notes": ["The formation energy is relative to fcc Th, hcp Ru and graphite.", "The relaxed crystal is itself among the listed phases, one from the Materials Project, and the Materials Project or the COD lists a sample in its space group.", "No lower state came from starting with parallel spins."]}, "run_times": {"relaxation_and_ground_state": ["Our DFT code, r²SCAN single point, 5 runs (5 atoms): from 3 s (500 k-points, light settings) to 9 s (500 k-points, spin-polarised, light settings) on 4 vCPUs (AMD EPYC), summing to 27 s.", "Our DFT code, r²SCAN relaxation (5 atoms, 500 k-points, 4 steps): 8 s on 4 vCPUs (AMD EPYC).", "Our DFT code, r²SCAN single point with band energies (5 atoms, 686 k-points, bands at 118 k-points): 9 s on 4 vCPUs (Intel Xeon).", "Our DFT code, r²SCAN single point with density of states (5 atoms, 256 k-points, 2,048-point k-mesh for the density of states): 3 s on 4 vCPUs (AMD EPYC).", "Our DFT code, r²SCAN+SOC single point with density of states (5 atoms, 256 k-points, 2,048-point k-mesh for the density of states): 19 s on 16 vCPUs (AMD EPYC).", "Together these used 8.2 vCPU-minutes."]}}